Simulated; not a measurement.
{"material": "amorphous Al₃₉B₃₂Si₂₉ oxynitride with 49% N", "nominal_atomic_percent": {"Al": 16.8, "B": 13.79, "N": 27.89, "O": 29.03, "Si": 12.49}, "how_its_cells_were_made": "The learned potential PET-MAD-S 1.6 cooled 6 melts of about 101 atoms (starting temperature 3800 to 4300 K) at 100 to 120 K/ps, with its pressure corrected to DFT's, to 45% of their starting temperature, and then to 300 K in a few ps. VASP, in r²SCAN+rVV10 without spin, then relaxed each glass's atoms and volume at 0 K. Springs kept the hot anions from pairing. So fast a quench leaves more disorder than a real glass has, and the composition may really crystallise or unmix.", "caution": "Some of these results are doubtful; see the notes after them.", "cell": "Number 6 of 6. One cell's values scatter about the glass's.", "atoms_in_the_cell": {"Al": 17, "B": 13, "N": 28, "O": 29, "Si": 13}, "structure": {"method": "A learned potential's quench, last relaxed in r²SCAN+rVV10 by our DFT code.", "cubic_cell_side_angstrom": 10.294, "positions_angstrom": {"Al": [[7.04, 4.7, 3.98], [9.94, 4.81, 2.94], [9.57, 9.91, 3.55], [0.65, 4.2, 6.01], [8.43, 8.01, 5.65], [3.65, 3.33, 7.07], [4.95, 7.42, 4.93], [3.75, 7.39, 2.48], [10.13, 4.26, 9.02], [0.74, 6.93, 7.47], [8.47, 2.4, 4.42], [5.09, 8.09, 9.81], [7.71, 3.46, 9.84], [3.29, 2.61, 2.02], [8.08, 7.51, 8.67], [3.79, 0.72, 9.16], [6.77, 0.93, 0.52]], "B": [[2.54, 8.38, 6.24], [6.57, 0.74, 6.09], [5.6, 4.4, 6.29], [1.45, 0.7, 0.53], [2.47, 3.6, 9.26], [4.67, 2.61, 9.99], [2.67, 0.03, 2.73], [7.03, 9.9, 8.55], [1.69, 3.8, 3.6], [6.73, 6.27, 6.55], [9.35, 6.03, 0.37], [4.4, 9.76, 4.68], [1.24, 8.64, 2.29]], "N": [[3.57, 2.7, 8.91], [2.28, 1.02, 1.8], [5.53, 0.6, 5.03], [1.02, 4.97, 4.25], [1.75, 7.4, 9.0], [7.9, 0.17, 9.54], [6.4, 10.24, 7.26], [6.53, 8.53, 8.79], [1.92, 7.11, 5.98], [9.46, 9.48, 5.27], [9.37, 7.9, 7.33], [6.64, 5.12, 5.7], [0.03, 1.12, 0.43], [3.78, 6.29, 4.06], [9.82, 0.58, 7.67], [7.65, 1.69, 5.96], [5.34, 1.35, 9.83], [9.15, 1.29, 3.14], [1.65, 9.24, 7.06], [10.27, 8.71, 2.42], [4.97, 8.74, 3.66], [6.45, 7.62, 6.12], [4.79, 4.83, 7.36], [2.14, 0.03, 9.77], [3.06, 0.11, 4.12], [4.06, 9.12, 8.6], [4.03, 8.75, 5.97], [8.88, 2.7, 8.61]], "O": [[3.99, 2.41, 3.74], [6.75, 5.94, 2.8], [9.2, 6.1, 1.92], [9.85, 2.85, 5.96], [8.7, 4.14, 3.98], [0.15, 5.19, 7.45], [2.77, 4.88, 9.65], [0.46, 5.6, 0.06], [6.14, 4.0, 9.5], [7.92, 2.32, 0.91], [8.63, 6.91, 4.3], [7.51, 8.42, 2.43], [2.47, 4.45, 6.12], [8.71, 4.85, 10.05], [1.21, 3.21, 9.0], [6.21, 0.28, 2.01], [2.55, 8.9, 2.32], [5.06, 8.19, 1.28], [4.99, 6.4, 9.63], [2.66, 6.7, 1.28], [10.12, 3.49, 1.83], [2.35, 3.98, 2.48], [4.45, 3.17, 0.93], [6.6, 2.96, 3.71], [1.54, 2.57, 4.26], [5.12, 3.17, 5.82], [7.06, 6.05, 7.95], [8.84, 7.2, 10.15], [2.99, 1.83, 6.32]], "Si": [[2.0, 6.22, 10.2], [8.03, 6.93, 2.8], [9.35, 1.02, 9.27], [5.33, 8.86, 7.29], [2.78, 1.65, 4.76], [5.44, 2.19, 4.5], [2.45, 5.83, 5.0], [8.96, 1.95, 7.03], [5.63, 5.3, 8.71], [2.28, 9.0, 8.7], [5.99, 9.06, 2.38], [10.2, 9.46, 6.8], [9.47, 2.03, 1.67]]}}, "density": {"method": "The volume that VASP's r²SCAN+rVV10 gave after the learned potential's quench.", "known_error": "It was 4% from the measured density (root mean square) in 45 oxide glasses and dense films.", "g_per_cm3": 2.77}, "thermal_conductivity": {"method": "Calculated by the harmonic theory of Allen and Feldman, in r²SCAN+rVV10 without spin, by our plane-wave PAW DFT code. That relaxed the cell's atoms again at its volume, to 0.003 eV/Å, and found its force constants by perturbation theory, at 500 eV and Γ. They were interpolated to 4×4×4 wavevectors, with the long-ranged forces of the Born charges. A mode's diffusivity sums its couplings to the others by the heat flux, and we gave that sum's delta function a Gaussian's standard deviation of 1.8 meV, which is four spacings of the lower half of the modes. The modes have Bose–Einstein statistics, and the structure is frozen at every temperature. Anharmonicity, the long free paths of sound waves, any electrons' heat and a film's interfaces are left out.", "known_error": "It usually reads low, and it failed its check on films. For about 55 bulk oxide glasses at room temperature, it gave a median 0.8 of the measured value, and 0.65 to 1.1 for eight in ten. About a quarter of those were measured as diffusivities, which we multiplied by our own heat capacities. For 19 oxide and nitride films the median was 0.8 too, but that range was 0.5 to 1.6, and it predicted the changes between one laboratory's films no better than assuming none. In–Zn and In–Ga–Zn oxides read 0.45 to 0.75, and no oxide of Hf or Zr could be checked. Other temperatures are nearly unchecked, and the cold values can be much lower still, as Si₃N₄'s was at 100 K.", "cautions": ["Some of these results are doubtful; see the notes after them."], "at_300_k_w_per_m_k": 1.15, "along_x_y_and_z_at_300_k_w_per_m_k": [1.06, 1.18, 1.21], "by_temperature_w_per_m_k": {"100 K": 0.451, "150 K": 0.702, "200 K": 0.894, "250 K": 1.04, "300 K": 1.15, "400 K": 1.3, "500 K": 1.39, "600 K": 1.45}, "notes_on_the_results": {"cautions": ["In this cell, halving or doubling the Gaussian changes the value at 100 K by 10%."]}}, "dielectric_response": {"method": "Perturbation theory in r²SCAN+rVV10 by our DFT code, on a shifted 2×2×2 mesh, with the ions' part from the harmonic modes at Γ. One soft mode can dominate that part in a cell.", "known_error": "These weren't themselves checked against measurements. In 356 oxide cells both constants were a median 2% above those of a method in VASP, whose static constant erred by about 25% against measured oxides. That one was 1.6 to 1.8 times too high for five of nine films with much La or Zr, and only 0.4 to 0.6 of the four highest measured constants, those of Nb₂O₅, SrTa₂O₆, LaLuO₃ and a bismuth borate.", "electronic_dielectric_constant": 3.29, "static_dielectric_constant": 7.31, "mean_born_charges_e": {"Al": 2.74, "B": 2.05, "N": -2.17, "O": -1.87, "Si": 3.2}}, "notes_on_the_results": {"caution": ["In this cell, as last relaxed in r²SCAN+rVV10 by our DFT code, boron has only two neighbours within 2 Å at 1 of 13 sites. The learned potential's fast quench often leaves such atoms, which a real glass needn't have. In r²SCAN+rVV10, cells with them typically have a harmonic mode at 1,800 to 2,100 cm⁻¹, which cells without them lack."]}, "run_times": ["r²SCAN+rVV10 relaxation, perturbation theory with a field and Allen–Feldman sums in our DFT code (100 atoms): 335 s on 16 vCPUs (AMD EPYC)."]}